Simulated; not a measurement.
{"material": "amorphous SiO₂/largely crystalline HfO₂ with an oxide layer of 50% Ba and 50% Y, at 3.6×10¹⁴ cations/cm²", "family": "thinner and thicker dipole layers between amorphous silica and largely crystalline hafnia", "design": {"dopant": "Y", "codopant": "Ba", "share": 50, "cations": 4}, "added_cations_1e14_per_cm2": {"Ba": 1.81, "Y": 1.81}, "method": "Learned potentials made this structure. NEP89 quenched the two films, and PET-MAD relaxed them, and then, with every mass set to 25 u, melted the middle of the stack at 5000 K, held it at 3200 K for 4.5 ps, cooled it to 1400 K in 9 ps and then to 100 K, and relaxed it. r²SCAN at 500 eV (PAW, Γ point, dipole correction) then relaxed it for up to 12 steps, towards 0.12 eV/Å. Atoms tagged 0 stayed where the potentials put them, and those tagged 2 moved as one body. The undoped stacks' and crystalline oxides' values were calculated beforehand in the DFT code, with the same PAW files. A threshold shift is the vacuum step of a blank, which is the same stack with a layer of HfO₂, less this stack's. The blank's layer has as many cations as this one. What HSE06 adds to the blank is taken from a blank with eight. No cell was tested for whether bonds still join the silica to the hafnia.", "check_against_measurements": "At this dose the method failed its check. With La, Al and Y, mean shifts from the blank were 0.165 V off, where predicting no shift gives 0.166, though the three came out in the measured order. From the stack with no layer, which wasn't the check's zero, they were 0.05 V off. The measured values were interpolated or scaled from other doses, and the other elements and quantities are unchecked at this one. No measured shift was compared for Ba. Measured with Y alone, in other stacks: −0.14 V for 0.1 nm of its oxide, and −0.22 V for 0.7 nm (Zheng et al., IEEE Transactions on Electron Devices, 2022).", "limits": "There is no silicon channel, gate metal or fixed charge, and the layer was put at the interface by hand. The potentials have no explicit long-range electrostatics. PET-MAD's energies favour large dipoles more than r²SCAN's do, so it probably exaggerates differences between layers. The slab's free faces can set its gap. The melt's height is fixed by an assumed volume for each oxide, which the added thickness mostly repeats.", "note": "This is one small glass. Its step scatters from glass to glass by 0.6 to 1.2 V, depending on the layer, so only the mean of many is a prediction. A state's shares are as the DFT code divides it among the atoms, and another division would give other shares.", "zero_of_the_shifts": "The blank only adds HfO₂ to HfO₂, which should shift nothing, yet its vacuum step lies 0.21 ± 0.05 V from that of the stack with no layer, for an unknown cause. So the zero of these shifts is unsure by about that much, and those from the blank were mostly more negative than the measured ones.", "threshold_shift_of_all_cells_V": {"mean": -0.535, "standard_error": 0.074, "cells": 128, "mean_from_the_stack_with_no_layer": -0.322}, "r2SCAN": {"vacuum_step_hafnia_less_silica_eV": -1.029, "slab_gap_eV": 4.222, "highest_filled_state_shares": {"Si": 0.0, "O": 0.94, "Hf": 0.04, "Ba": 0.0, "Y": 0.01}, "lowest_empty_state_shares": {"Si": 0.0, "O": 0.41, "Hf": 0.58, "Ba": 0.0, "Y": 0.0}, "threshold_shift_V": 0.341, "largest_force_left_eV_per_angstrom": 0.07, "dopants": {"Ba": {"effective_coordination_number": 6.99, "oxygen_bond_angstrom": 2.799, "share_of_its_oxygens_on_Si": 0.47, "share_of_its_oxygens_on_Hf": 0.8}, "Y": {"effective_coordination_number": 4.83, "oxygen_bond_angstrom": 2.245, "share_of_its_oxygens_on_Si": 0.08, "share_of_its_oxygens_on_Hf": 0.92}}, "Si_O_Si_bridges": 44, "oxygens_on_one_Si": 8, "O_O_bonds": 0}, "structure_from_the_learned_potentials": {"cell_angstrom": [10.5, 10.5, 28.0], "elements": "Si O O O O O O O O O Si O Si O O Si Si Si O O O O Si O O O O O Si O O Si O O O Si Si O O O O O O O O Si O Si O O Si Si Si O Si Si Si Si O O Si O O Si O O O Si O O Si O O O Hf Hf Hf O O Hf Hf O O O O Hf O O O Hf O O Hf O O O Hf O O Hf Hf Hf O Hf O O O O Hf O Hf O O O Hf Hf O O O O Hf O Hf O Hf O O O O Hf O O O O O O O Hf O O O O Hf Hf Ba Y Ba O Y O O O O", "tags": "101111111000101100001001001001001111110001001000101111111000110011000111211211111111222211121212121221211221222221112122212122121222112111211222111111111", "positions_angstrom": [[7.275, 1.925, 12.676], [1.604, 3.578, 8.646], [9.237, 1.435, 9.73], [0.403, 3.041, 10.909], [6.164, 2.673, 11.791], [7.984, 9.795, 9.975], [7.049, 0.308, 12.394], [3.779, 3.502, 11.302], [7.366, 8.267, 11.991], [5.848, 6.997, 9.009], [1.526, 3.075, 7.113], [8.261, 9.441, 5.382], [9.937, 1.791, 11.16], [1.726, 1.472, 7.048], [9.82, 7.026, 11.77], [9.998, 6.799, 10.169], [8.939, 3.014, 6.028], [4.393, 4.19, 7.055], [9.164, 0.213, 7.505], [5.529, 4.785, 5.997], [5.439, 9.444, 10.656], [5.599, 0.946, 6.211], [9.341, 0.075, 5.888], [10.289, 0.866, 14.467], [7.541, 5.536, 7.566], [2.897, 3.779, 6.45], [1.24, 4.091, 16.737], [0.413, 10.182, 5.626], [8.28, 0.438, 8.826], [1.913, 5.158, 10.878], [4.138, 5.215, 8.288], [7.196, 8.347, 6.014], [10.298, 5.304, 9.624], [9.453, 9.368, 13.05], [2.788, 9.607, 10.13], [0.252, 10.331, 13.309], [1.993, 8.572, 9.14], [6.785, 3.67, 16.836], [1.435, 9.415, 7.866], [3.192, 10.084, 5.977], [8.231, 4.339, 5.325], [4.217, 1.527, 13.105], [5.116, 2.912, 7.751], [6.744, 0.899, 8.54], [8.479, 6.991, 9.653], [7.1, 5.345, 6.007], [7.702, 2.66, 7.052], [7.386, 6.855, 8.51], [3.146, 7.467, 8.821], [7.171, 6.848, 5.327], [0.952, 4.226, 9.98], [4.345, 6.46, 9.271], [4.58, 2.175, 11.697], [8.775, 2.273, 12.207], [4.272, 10.232, 9.828], [8.82, 7.923, 12.669], [6.944, 9.628, 11.218], [1.708, 10.411, 6.609], [7.702, 8.119, 7.544], [9.097, 1.572, 5.236], [7.697, 3.432, 15.451], [7.143, 2.326, 14.299], [4.488, 10.1, 8.206], [6.295, 1.896, 7.349], [0.652, 7.854, 9.717], [4.334, 1.232, 10.39], [5.653, 8.899, 6.032], [4.717, 10.113, 6.597], [10.487, 3.394, 6.539], [8.951, 2.527, 19.05], [3.331, 5.0, 11.64], [4.287, 6.078, 10.854], [4.667, 5.946, 22.763], [3.273, 5.255, 13.217], [2.3, 4.924, 15.022], [6.106, 9.449, 21.237], [9.044, 6.336, 15.753], [9.138, 2.971, 15.971], [1.398, 9.364, 13.943], [0.519, 2.191, 15.828], [0.122, 7.868, 18.396], [1.942, 8.205, 17.392], [6.06, 2.656, 19.052], [5.289, 7.413, 17.354], [2.226, 5.948, 22.712], [0.856, 2.448, 21.231], [9.918, 9.447, 22.763], [4.991, 0.698, 20.945], [3.69, 10.25, 18.517], [5.565, 0.693, 18.278], [0.786, 9.661, 19.174], [10.24, 7.698, 20.949], [1.48, 7.962, 15.417], [4.992, 7.696, 20.95], [3.069, 6.849, 15.316], [10.242, 4.198, 20.947], [7.065, 7.558, 18.301], [2.226, 2.448, 22.705], [1.847, 3.014, 14.495], [8.772, 4.196, 22.34], [6.109, 2.447, 21.242], [4.848, 4.151, 17.865], [9.918, 5.947, 22.763], [9.128, 0.532, 18.849], [10.426, 0.801, 17.372], [4.992, 4.196, 20.949], [2.267, 0.695, 20.75], [8.842, 8.811, 18.654], [0.857, 5.948, 21.237], [2.226, 9.451, 22.71], [3.52, 4.195, 22.337], [7.477, 2.45, 22.719], [7.52, 4.193, 20.756], [2.218, 1.146, 16.414], [1.884, 4.277, 18.609], [7.881, 4.06, 18.643], [7.519, 0.703, 20.756], [10.159, 8.001, 16.421], [7.518, 7.697, 20.755], [4.667, 9.446, 22.761], [3.52, 0.696, 22.335], [7.581, 7.623, 16.369], [6.106, 5.946, 21.239], [3.488, 2.805, 18.264], [3.521, 7.696, 22.338], [7.476, 9.451, 22.71], [7.523, 0.512, 17.765], [2.27, 4.199, 20.751], [3.512, 5.497, 18.465], [8.771, 7.697, 22.339], [9.92, 2.446, 22.76], [10.24, 0.697, 20.945], [8.77, 5.747, 17.792], [0.808, 6.023, 19.103], [4.667, 2.445, 22.764], [1.114, 2.442, 19.168], [7.78, 4.926, 14.867], [1.98, 0.765, 18.378], [7.477, 5.948, 22.712], [5.268, 0.898, 16.394], [6.352, 5.637, 19.031], [2.269, 7.697, 20.755], [0.856, 9.448, 21.235], [8.772, 0.697, 22.34], [5.557, 6.584, 14.821], [3.75, 7.959, 18.641], [8.031, 10.129, 15.46], [6.034, 9.254, 19.116], [3.85, 1.97, 15.158], [8.466, 7.26, 14.056], [0.353, 0.635, 11.879], [0.57, 6.137, 14.965], [4.144, 4.191, 15.899]]}, "structure_after_r2SCAN": {"cell_angstrom": [10.5, 10.5, 28.0], "elements": "Si O O O O O O O O O Si O Si O O Si Si Si O O O O Si O O O O O Si O O Si O O O Si Si O O O O O O O O Si O Si O O Si Si Si O Si Si Si Si O O Si O O Si O O O Si O O Si O O O Hf Hf Hf O O Hf Hf O O O O Hf O O O Hf O O Hf O O O Hf O O Hf Hf Hf O Hf O O O O Hf O Hf O O O Hf Hf O O O O Hf O Hf O Hf O O O O Hf O O O O O O O Hf O O O O Hf Hf Ba Y Ba O Y O O O O", "tags": "101111111000101100001001001001001111110001001000101111111000110011000111211211111111222211121212121221211221222221112122212122121222112111211222111111111", "positions_angstrom": [[7.242, 1.784, 12.556], [1.604, 3.578, 8.646], [9.226, 1.446, 9.695], [0.396, 2.998, 10.92], [6.211, 2.539, 11.585], [7.984, 9.758, 9.925], [7.023, 0.165, 12.332], [3.906, 3.558, 11.053], [7.306, 8.11, 11.81], [5.848, 6.997, 9.009], [1.526, 3.075, 7.113], [8.261, 9.441, 5.382], [9.934, 1.736, 11.128], [1.726, 1.472, 7.048], [9.815, 6.85, 11.713], [10.015, 6.714, 10.111], [8.939, 3.014, 6.028], [4.393, 4.19, 7.055], [9.164, 0.213, 7.505], [5.529, 4.785, 5.997], [5.393, 9.411, 10.62], [5.599, 0.946, 6.211], [9.341, 0.075, 5.888], [10.145, 0.667, 14.286], [7.541, 5.536, 7.566], [2.897, 3.779, 6.45], [1.101, 3.881, 16.504], [0.413, 10.182, 5.626], [8.28, 0.438, 8.826], [1.878, 5.124, 10.846], [4.138, 5.215, 8.288], [7.196, 8.347, 6.014], [10.265, 5.222, 9.55], [9.388, 9.206, 12.83], [2.763, 9.548, 10.135], [0.173, 10.163, 13.134], [1.985, 8.54, 9.114], [6.626, 3.465, 16.622], [1.435, 9.415, 7.866], [3.192, 10.084, 5.977], [8.231, 4.339, 5.325], [4.184, 1.55, 12.903], [5.116, 2.912, 7.751], [6.744, 0.899, 8.54], [8.509, 6.975, 9.611], [7.1, 5.345, 6.007], [7.702, 2.66, 7.052], [7.386, 6.855, 8.51], [3.159, 7.484, 8.724], [7.171, 6.848, 5.327], [0.92, 4.176, 9.972], [4.336, 6.486, 9.232], [4.594, 2.183, 11.509], [8.763, 2.156, 12.181], [4.228, 10.198, 9.804], [8.744, 7.758, 12.512], [6.918, 9.527, 11.13], [1.708, 10.411, 6.609], [7.702, 8.119, 7.544], [9.097, 1.572, 5.236], [7.547, 3.278, 15.255], [7.01, 2.147, 14.155], [4.488, 10.1, 8.206], [6.295, 1.896, 7.349], [0.671, 7.772, 9.681], [4.269, 1.224, 10.247], [5.653, 8.899, 6.032], [4.717, 10.113, 6.597], [10.487, 3.394, 6.539], [8.766, 2.304, 18.826], [3.335, 4.974, 11.525], [4.22, 6.158, 10.821], [4.481, 5.72, 22.504], [3.287, 5.083, 13.111], [2.161, 4.72, 14.834], [5.92, 9.223, 20.977], [8.889, 6.102, 15.54], [9.017, 2.893, 15.761], [1.322, 9.197, 13.748], [0.368, 2.013, 15.606], [-0.077, 7.637, 18.152], [1.736, 7.978, 17.172], [5.884, 2.426, 18.807], [5.1, 7.214, 17.112], [2.039, 5.722, 22.452], [0.669, 2.222, 20.972], [9.732, 9.222, 22.503], [4.805, 0.473, 20.686], [3.508, 10.027, 18.255], [5.391, 0.464, 18.025], [0.579, 9.446, 18.916], [10.054, 7.472, 20.689], [1.306, 7.746, 15.2], [4.806, 7.471, 20.69], [2.895, 6.649, 15.144], [10.055, 3.973, 20.688], [6.872, 7.341, 18.063], [2.039, 2.223, 22.445], [1.694, 2.829, 14.252], [8.586, 3.971, 22.081], [5.923, 2.222, 20.982], [4.687, 3.925, 17.658], [9.732, 5.722, 22.503], [8.95, 0.314, 18.601], [10.238, 0.613, 17.124], [4.805, 3.971, 20.689], [2.081, 0.47, 20.49], [8.65, 8.594, 18.398], [0.67, 5.723, 20.977], [2.039, 9.226, 22.45], [3.333, 3.97, 22.078], [7.29, 2.225, 22.459], [7.333, 3.968, 20.496], [2.048, 0.953, 16.177], [1.724, 4.06, 18.376], [7.73, 3.846, 18.41], [7.333, 0.478, 20.497], [9.976, 7.79, 16.177], [7.332, 7.472, 20.496], [4.48, 9.221, 22.501], [3.333, 0.47, 22.075], [7.406, 7.37, 16.154], [5.92, 5.721, 20.979], [3.322, 2.572, 18.03], [3.334, 7.47, 22.079], [7.29, 9.226, 22.45], [7.347, 0.3, 17.513], [2.083, 3.974, 20.491], [3.348, 5.271, 18.235], [8.584, 7.472, 22.08], [9.734, 2.221, 22.501], [10.054, 0.472, 20.685], [8.64, 5.536, 17.573], [0.643, 5.792, 18.853], [4.481, 2.22, 22.504], [0.93, 2.225, 18.91], [7.57, 4.758, 14.628], [1.8, 0.542, 18.13], [7.29, 5.723, 22.452], [5.089, 0.635, 16.145], [6.177, 5.414, 18.781], [2.082, 7.472, 20.495], [0.67, 9.222, 20.976], [8.586, 0.472, 22.08], [5.387, 6.439, 14.582], [3.553, 7.736, 18.397], [7.912, 9.869, 15.247], [5.85, 9.04, 18.863], [3.704, 1.788, 14.955], [8.34, 7.119, 13.888], [0.334, 0.521, 11.746], [0.413, 5.914, 14.754], [3.984, 3.968, 15.702]]}, "run_times": ["melt and quench of 2 cells with the learned potential PET-MAD, 64 runs (153 atoms): 1,870 to 5,090 s each on 4 vCPUs (AMD EPYC, Intel Xeon).", "r²SCAN relaxation, 128 runs (153 atoms): 103 to 1,250 s each on 16 vCPUs (AMD EPYC, Intel Xeon).", "HSE06 single point, 4 runs (153 atoms): 381 to 768 s each on 16 vCPUs (AMD EPYC, Intel Xeon)."]}